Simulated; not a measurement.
{"formula": "BaPd2Ge", "space_group": "Cmcm", "property": "relaxed structure and formation energy", "method": {"name": "r²SCAN", "program": "dft", "known_error": "On alloys and other crystals with few anions or none in our tests, it missed measured formation enthalpies by 0.05 eV per atom and volumes by 1.5% on average. Its competing phases and elements may have used any of our builds. Put on one zero, their energies agreed within 0.13 meV per atom in nine of ten, but about one magnetic run in fifty ended in another state."}, "notes": ["A learned potential took the relaxation's first steps, and DFT finished it. No distortion of lower symmetry was looked for, except any that an order of spins or orbitals brings, so the crystal may be unstable against one.", "The hull is built from a list of measured and predicted phases of these elements, in the same method. Most of those were relaxed by a learned potential and then loosely by DFT, which in a few left the potential's cell as it was.", "In our tests the cohesive energies of 22 transition metals missed by 0.4 eV per atom on average, and a compound carries its elements' errors in proportion.", "The states at the Fermi level are averaged over about 0.1 eV.", "The formation energy is relative to bcc Ba, fcc Pd (ferromagnetic in r²SCAN, unlike the real metal; the moments lower that metal by about 10 meV per Pd atom) and diamond Ge."], "values": {"formation_energy_eV_per_atom": -0.679, "energy_above_hull_meV_per_atom": 55, "cohesive_energy_eV_per_atom": 4.21, "band_gap_eV": 0.0, "states_at_fermi_level_per_eV_per_atom": 0.41, "unenhanced_sommerfeld_coefficient_mJ_per_K2_per_mol_of_atoms": 0.96, "density_g_per_cm3": 7.46, "volume_Å3_per_atom": 23.52, "magnetic_order": "none", "dimensions_of_bonding": 3, "is_polar": false, "nearest_neighbours_Å": {"Pd–Ge": 2.56, "Ba–Pd": 3.3}, "neighbours": {"Ba": "10 Pd (2 at 3.30, 4 at 3.38 and 4 at 4.05 Å), 3 Ge (1 at 3.39 and 2 at 3.50 Å) and 2 Ba at 3.95 Å [2 more Ge at 3.93 Å]", "Pd": "3 Ge (2 at 2.56 and 1 at 2.57 Å), 3 Pd (1 at 2.73 and 2 at 2.80 Å) and 5 Ba (1 at 3.30, 2 at 3.38 and 2 at 4.05 Å)", "Ge": "6 Pd (4 at 2.56 and 2 at 2.57 Å) and 3 Ba (1 at 3.39 and 2 at 3.50 Å) [2 more Ba at 3.93 Å]"}, "lowest_mixture_of_other_formulas": [{"formula": "BaPd3Ge", "space_group": "I4_1md", "share_of_atoms": 0.625, "formation_energy_eV_per_atom": -0.681, "structure_is_by_analogy": true}, {"formula": "BaPdGe", "space_group": "P2_13", "share_of_atoms": 0.375, "formation_energy_eV_per_atom": -0.822, "structure_is_by_analogy": true}], "energy_above_that_mixture_meV_per_atom": 55}, "structure": {"cell": {"a": 4.307, "b": 12.288, "c": 7.111}, "sites": [["Ba", "4c", 0, 0.07, 0.25], ["Pd", "8f", 0, 0.3143, 0.0581], ["Ge", "4c", 0, 0.7942, 0.25]], "relaxed_in": "r²SCAN", "before_relaxation": {"source": "a calculated one from the Alexandria database", "space_group": "Cmcm", "cell": {"a": 4.312, "b": 12.289, "c": 7.25}, "sites": [["Ba", "4c", 0, 0.0673, 0.25], ["Pd", "8f", 0, 0.3161, 0.0588], ["Ge", "4c", 0, 0.7917, 0.25]]}}, "notes_on_the_results": {"notes": ["Another structure of this formula, one from Alexandria in space group Pmmn, lies 32 meV per atom below the crystal. That structure has a formation energy of −0.710 eV per atom and 23.6 Å³ per atom, and is listed with 8 atoms in its primitive cell. On its own mesh of k-points, that structure's gap is zero in r²SCAN.", "No lower state came from starting with parallel spins."]}, "run_times": {"relaxation_and_ground_state": ["The learned potential PET-MAD, first guess at the structure, which DFT may not use (8 atoms): 13 s on 4 vCPUs (AMD EPYC).", "r²SCAN single point, 5 runs (8 atoms): from 13 s (162 k-points, light settings) to 35 s (480 k-points) on 4 vCPUs (Intel Xeon), summing to 2.2 min.", "r²SCAN relaxation (8 atoms, 216 k-points, 6 steps): 15 s on 16 vCPUs (Intel Xeon).", "r²SCAN single point with band energies (8 atoms, 240 k-points, bands at 208 k-points): 9 s on 16 vCPUs (Intel Xeon).", "Together these used 16 vCPU-minutes."]}}